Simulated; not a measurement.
{"formula": "Mg4Rh3", "space_group": "I4/mmm", "property": "electric field gradients and quadrupole couplings", "method": {"name": "r²SCAN", "program": "dft", "known_error": "In our tests on 74 crystals, 83 quadrupole couplings of various elements lay typically 10% from the measured ones, and within 25% four times in five, though small ones can be far off."}, "notes": ["The gradients are for atoms at rest. Vzz is the tensor's principal value of largest size. A coupling is the size of eQVzz/h, for the isotope's tabulated quadrupole moment Q (Stone, IAEA, INDC(NDS)-0833, 2021). A site's number counts its element's sites in the structure's order."], "caution": "Some of these results are doubtful; see the notes after them.", "structure": {"cell": {"a": 3.131, "c": 22.348}, "sites": [["Mg", "4e", 0, 0, 0.2983], ["Mg", "4e", 0, 0, 0.4318], ["Rh", "2a", 0, 0, 0], ["Rh", "4e", 0, 0, 0.1386]], "relaxed_in": "r²SCAN", "starting_structure": "a guess, made by putting other elements into another crystal's structure, and relaxing or resizing it with learned potentials"}, "values": {"sites": {"Mg1": {"Vzz_1e21_V_per_m2": 0.72, "asymmetry": 0.0, "Vzz_axis": "along c", "isotope": "25Mg", "quadrupole_coupling_size_MHz": 3.45, "highest_NQR_line_MHz": 1.03}, "Mg2": {"Vzz_1e21_V_per_m2": -0.11, "asymmetry": 0.0, "Vzz_axis": "along c (towards a neighbouring Mg)", "isotope": "25Mg", "quadrupole_coupling_size_MHz": 0.52, "highest_NQR_line_MHz": 0.156}, "Rh1": {"Vzz_1e21_V_per_m2": null}, "Rh2": {"Vzz_1e21_V_per_m2": 1.66, "asymmetry": 0.0}}}, "ground_state": {"method": "r²SCAN", "program": "dft", "energy_above_hull_meV_per_atom": 6, "magnetic_order": "none"}, "notes_on_the_results": {"notes": ["In 10²¹ V/m², Vzz comes out as −0.67 (asymmetry 0.00) at Rh1. That isn't given as a value, since it changes much with the k-points.", "At Mg2, a coarser mesh of k-points changes the gradient by 10%.", "At Rh2, a coarser mesh of k-points may change the gradient by up to a quarter, or by 0.04 × 10²¹ V/m² where it is small."]}, "run_times": {"this_property": ["r²SCAN single point with electric field gradients (7 atoms, 3,872 k-points): 15 s on 16 vCPUs (AMD EPYC).", "r²SCAN single point with electric field gradients (7 atoms, 1,600 k-points): 17 s on 4 vCPUs (AMD EPYC).", "Together these used 5.1 vCPU-minutes."]}}